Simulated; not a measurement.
{"formula": "BaFe2Si2O7", "space_group": "P2_1/c", "property": "Bader charges", "method": {"name": "r²SCAN+U (U = 2.5 eV on Fe), with Bader's analysis of the density", "program": "our DFT code", "known_error": "In our tests on over 100 crystals, our DFT code's and VASP's mean charges of an element differed by 0.01 e in the median, and by about 0.3 e at most, in perchlorates, where our DFT code's match a calculation with all the electrons."}, "notes": ["Sites are numbered by element in the order of the structure's list, and are given only where an element's atoms differ by 0.05 e or more.", "A Bader charge is not an oxidation state: in a salt it's usually smaller, and in an alloy it also counts how the atoms share the space.", "Our own script averages the atoms' charges, and gives any maximum of the density on a bond between two like atoms of a non-metal or metalloid to those atoms.", "The remaining notes are on the crystal's structure and ground state.", "In our tests on oxides, the gap in r²SCAN with a U missed measured ones by 0.5 eV on average, and was about as often too wide as too narrow.", "r²SCAN+U can choose the wrong magnetic order, or give one to a crystal that really has none."], "values": {"mean_charges_e": {"Ba": 1.69, "Fe": 1.45, "Si": 3.31, "O": -1.6}, "charges_of_unlike_sites_e": {"O1": -1.7, "O2": -1.59, "O3": -1.58, "O4": -1.59, "O5": -1.59, "O6": -1.57, "O7": -1.56}, "mean_basin_volumes_Å3": {"Ba": 24.9, "Fe": 11.5, "Si": 2.8, "O": 15.5}}, "structure": {"cell": {"a": 7.519, "b": 13.752, "c": 7.115, "beta": 118.43}, "sites": [["Ba", "4e", 0.0135, 0.1446, 0.207], ["Fe", "4e", 0.461, 0.0038, 0.2067], ["Fe", "4e", 0.4961, 0.7433, 0.3046], ["Si", "4e", 0.2235, 0.1076, 0.7967], ["Si", "4e", 0.2219, 0.6161, 0.8794], ["O", "4e", 0.0103, 0.6213, 0.9015], ["O", "4e", 0.2187, 0.5163, 0.7616], ["O", "4e", 0.2237, 0.7107, 0.7421], ["O", "4e", 0.2452, 0.1848, 0.9789], ["O", "4e", 0.2733, -0.0034, 0.8851], ["O", "4e", 0.3739, 0.1283, 0.6954], ["O", "4e", 0.4114, 0.6229, 0.1195]], "relaxed_in": "r²SCAN+U (U = 2.5 eV on Fe)", "starting_structure": "a calculated one from the Materials Project"}, "ground_state": {"method": "r²SCAN+U", "program": "our DFT code", "energy_above_hull_meV_per_atom": 0, "magnetic_order": "ferrimagnetic"}, "notes_on_the_results": {"notes": ["The remaining notes are on the crystal's structure and ground state.", "Its opposed Fe moments are equal, as in an antiferromagnet, and it counts as ferrimagnetic only because no symmetry relates their sites."]}, "run_times": {"this_property": ["Our DFT code, r²SCAN+U single point with Bader charges (48 atoms, 80 k-points, spin-polarised): 3.5 min on 16 vCPUs (Intel Xeon)."]}}